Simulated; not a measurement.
{"material": "amorphous SiO₂/largely crystalline HfO₂ with an oxide layer of 75% Ta and 25% Sc", "family": "dipole layers between amorphous silica and largely crystalline hafnia", "design": {"dopant": "Sc", "codopant": "Ta", "share": 75}, "added_cations_1e14_per_cm2": {"Sc": 1.81, "Ta": 5.44}, "method": "Learned potentials made this structure. NEP89 quenched the two films, and PET-MAD relaxed them, and then, with every mass set to 25 u, melted the middle of the stack at 5000 K, held it at 3200 K for 4.5 ps, cooled it to 1400 K in 9 ps and then to 100 K, and relaxed it. r²SCAN at 500 eV (PAW, Γ point, dipole correction) then relaxed it for up to 12 steps, towards 0.12 eV/Å. Atoms tagged 0 stayed where the potentials put them, and those tagged 2 moved as one body. The undoped stacks' and crystalline oxides' values were calculated beforehand in the DFT code, with the same PAW files. A threshold shift is the vacuum step of a blank, which is the same stack with a layer of HfO₂, less this stack's.", "check_against_measurements": "This method missed its check: for six elements, differences between mean shifts were 0.32 V off, where 0.25 was allowed and predicting no change gives 0.44. That supports a large change's direction, and not its size. The other quantities are unchecked. Measured with Sc alone, in other stacks: −0.05 V for a whole film of its oxide, with fixed charge taken out (Adachi et al., ECS Transactions 11(4), 157, 2007).", "limits": "There is no silicon channel, gate metal or fixed charge, and the layer was put at the interface by hand. The potentials have no explicit long-range electrostatics. PET-MAD's energies favour large dipoles more than r²SCAN's do, so it probably exaggerates differences between layers. The slab's free faces can set its gap. The melt's height is fixed by an assumed volume for each oxide, which the added thickness mostly repeats.", "note": "This is one small glass. Its step scatters from glass to glass by 0.6 to 1.2 V, depending on the layer, so only the mean of many is a prediction. A state's shares are as the DFT code divides it among the atoms, and another division would give other shares.", "zero_of_the_shifts": "The blank only adds HfO₂ to HfO₂, which should shift nothing, yet its vacuum step lies 0.26 ± 0.05 V from that of the stack with no layer, for an unknown cause. So the zero of these shifts is unsure by about that much, and those from the blank were mostly more negative than the measured ones. This layer's mean shift is negative from the blank and positive from the stack with no layer, so the calculation doesn't show which way it moves a threshold.", "threshold_shift_of_all_cells_V": {"mean": -0.075, "standard_error": 0.071, "cells": 124, "mean_from_the_stack_with_no_layer": 0.193}, "r2SCAN": {"vacuum_step_hafnia_less_silica_eV": -0.92, "slab_gap_eV": 3.446, "highest_filled_state_shares": {"O": 0.95, "Si": 0.0, "Hf": 0.05, "Ta": 0.0, "Sc": 0.0}, "lowest_empty_state_shares": {"O": 0.34, "Si": 0.0, "Hf": 0.05, "Ta": 0.6, "Sc": 0.0}, "threshold_shift_V": -0.77, "largest_force_left_eV_per_angstrom": 0.079, "dopants": {"Sc": {"effective_coordination_number": 5.1, "oxygen_bond_angstrom": 2.112, "share_of_its_oxygens_on_Si": 0.6, "share_of_its_oxygens_on_Hf": 0.4}, "Ta": {"effective_coordination_number": 5.31, "oxygen_bond_angstrom": 1.955, "share_of_its_oxygens_on_Si": 0.26, "share_of_its_oxygens_on_Hf": 0.68}}, "Si_O_Si_bridges": 41, "oxygens_on_one_Si": 14, "O_O_bonds": 0}, "structure_from_the_learned_potentials": {"cell_angstrom": [10.5, 10.5, 29.0], "elements": "O O O O O O O O O Si O O Si Si O Si Si Si O O O O O O O Si O O O O O Si O O O O O O O O O O Si Si Si O Si O O O Si O O O Si Si O O Si Si Si O Si O Si Si O O Si O Si Si O Hf O O O O O O O Hf Hf O O O Hf Hf O Hf O O O Hf Hf O Hf O O O Hf O O O O O O Hf O O O O Hf O O Hf O Hf Hf O O O O Hf O Hf O O O O O Hf O Hf Hf O Hf Hf O Hf O Hf O O O O O O Ta Sc O O Sc O O O O Ta O O O Ta O O Ta O Ta O Ta O", "tags": "10010001001010111010110111011000110111100011001000000010111011111011000022212112122111212112221111111212121121222111112212211211122222122122212211111111111111111111111111", "positions_angstrom": [[2.946, 4.621, 15.545], [7.977, 2.748, 6.724], [0.426, 9.484, 7.306], [1.357, 9.966, 12.952], [2.584, 2.646, 5.597], [4.185, 0.449, 6.058], [9.515, 9.741, 5.12], [1.786, 5.864, 9.842], [2.039, 4.202, 7.623], [7.746, 1.691, 7.92], [7.779, 1.538, 12.761], [6.371, 1.012, 7.463], [2.709, 1.582, 9.286], [0.568, 9.525, 5.68], [4.978, 5.73, 14.317], [5.379, 5.33, 9.452], [2.156, 5.912, 11.446], [9.56, 9.828, 8.094], [4.238, 2.23, 9.128], [1.297, 8.131, 5.183], [8.564, 6.494, 9.79], [2.809, 0.274, 10.196], [8.597, 4.931, 5.483], [8.528, 8.021, 11.832], [7.117, 2.256, 9.361], [1.365, 2.85, 11.771], [0.085, 3.268, 6.095], [7.976, 7.364, 14.395], [7.474, 5.602, 12.586], [8.351, 9.051, 7.339], [9.152, 0.88, 7.924], [5.559, 10.349, 6.716], [5.513, 1.554, 11.289], [1.42, 7.018, 12.404], [2.138, 6.81, 7.358], [1.635, 2.553, 10.16], [9.637, 9.084, 9.557], [7.156, 8.948, 9.757], [10.346, 2.572, 12.515], [9.245, 4.48, 8.067], [2.243, 1.184, 7.749], [7.773, 6.522, 7.434], [7.526, 7.206, 12.821], [4.531, 7.782, 11.874], [9.147, 3.828, 6.558], [1.614, 5.299, 5.3], [6.123, 1.546, 12.812], [8.038, 7.598, 5.097], [1.598, 0.23, 5.347], [6.657, 4.666, 8.694], [1.607, 3.85, 6.105], [4.051, 5.562, 8.616], [10.165, 6.702, 6.463], [6.602, 9.758, 5.576], [5.598, 2.547, 9.996], [1.216, 6.734, 6.023], [9.617, 1.008, 14.615], [3.544, 8.643, 12.813], [5.656, 8.527, 9.336], [2.69, 1.112, 6.18], [3.804, 5.997, 15.38], [3.768, 6.365, 11.519], [8.49, 8.097, 10.199], [4.618, 8.82, 10.576], [9.099, 2.139, 13.53], [8.066, 5.465, 8.614], [5.295, 4.1, 10.548], [5.808, 6.896, 9.602], [8.619, 6.443, 6.061], [5.19, 9.317, 7.948], [2.451, 5.576, 8.371], [8.099, 9.102, 5.727], [5.62, 3.95, 22.086], [4.15, 7.45, 23.473], [2.854, 2.203, 23.848], [9.813, 5.582, 15.846], [5.297, 9.2, 23.898], [7.096, 4.947, 15.954], [8.55, 3.441, 14.465], [8.149, 3.952, 21.896], [7.544, 3.89, 18.131], [6.736, 5.7, 22.376], [1.486, 2.203, 22.373], [1.714, 2.23, 20.166], [9.828, 0.322, 18.002], [4.392, 1.334, 17.204], [1.487, 9.202, 22.371], [0.759, 5.906, 18.539], [0.048, 2.2, 23.9], [2.982, 0.442, 19.835], [7.185, 5.616, 20.16], [2.855, 9.205, 23.846], [2.853, 5.706, 23.847], [4.15, 0.45, 23.476], [8.67, 4.129, 19.861], [1.786, 0.42, 18.214], [3.192, 3.839, 19.877], [9.413, 9.005, 19.657], [6.737, 0.78, 15.507], [4.484, 6.344, 16.849], [4.598, 0.207, 15.458], [2.9, 7.452, 21.888], [1.579, 9.414, 20.278], [5.295, 5.699, 23.898], [7.26, 0.885, 18.019], [8.104, 5.703, 23.852], [6.995, 2.18, 20.222], [5.786, 2.366, 18.49], [0.37, 3.953, 22.086], [4.768, 9.047, 16.574], [0.371, 7.452, 22.085], [0.048, 9.202, 23.898], [9.401, 7.452, 23.478], [4.989, 4.426, 19.257], [9.538, 2.234, 19.719], [6.56, 4.618, 14.015], [9.252, 2.332, 16.761], [0.607, 9.223, 18.574], [4.149, 3.949, 23.476], [8.15, 0.452, 21.894], [9.68, 5.996, 19.763], [8.106, 2.204, 23.853], [8.151, 7.451, 21.894], [0.527, 2.12, 18.209], [1.859, 5.446, 20.11], [6.737, 2.202, 22.378], [8.541, 9.242, 16.346], [7.035, 9.296, 20.229], [5.076, 3.673, 16.957], [2.9, 0.452, 21.89], [5.622, 0.452, 22.086], [9.402, 0.45, 23.477], [0.371, 0.452, 22.082], [1.485, 5.703, 22.372], [6.084, 5.486, 17.886], [5.296, 2.201, 23.903], [6.738, 9.201, 22.376], [8.331, 0.44, 19.743], [5.624, 7.451, 22.085], [9.4, 3.951, 23.48], [8.105, 9.204, 23.851], [7.916, 7.529, 19.677], [2.897, 3.952, 21.892], [0.047, 5.702, 23.901], [4.254, 9.555, 19.259], [10.164, 4.211, 18.049], [5.764, 2.945, 13.52], [2.666, 9.94, 15.05], [3.273, 2.968, 16.41], [3.284, 0.078, 12.024], [2.33, 7.632, 18.255], [2.303, 1.844, 12.631], [1.559, 1.021, 14.468], [6.002, 7.72, 12.533], [2.282, 3.655, 18.07], [4.285, 2.026, 19.783], [0.126, 8.115, 14.88], [1.731, 8.332, 13.835], [5.188, 0.342, 13.414], [2.791, 7.16, 14.97], [7.906, 6.825, 17.6], [4.196, 8.132, 18.079], [3.494, 1.886, 14.882], [5.682, 7.259, 18.882], [9.139, 7.461, 15.954], [10.446, 7.55, 17.548], [8.776, 4.139, 16.425], [1.4, 2.171, 16.252], [8.354, 0.597, 16.33], [1.772, 4.423, 12.008]]}, "structure_after_r2SCAN": {"cell_angstrom": [10.5, 10.5, 29.0], "elements": "O O O O O O O O O Si O O Si Si O Si Si Si O O O O O O O Si O O O O O Si O O O O O O O O O O Si Si Si O Si O O O Si O O O Si Si O O Si Si Si O Si O Si Si O O Si O Si Si O Hf O O O O O O O Hf Hf O O O Hf Hf O Hf O O O Hf Hf O Hf O O O Hf O O O O O O Hf O O O O Hf O O Hf O Hf Hf O O O O Hf O Hf O O O O O Hf O Hf Hf O Hf Hf O Hf O Hf O O O O O O Ta Sc O O Sc O O O O Ta O O O Ta O O Ta O Ta O Ta O", "tags": "10010001001010111010110111011000110111100011001000000010111011111011000022212112122111212112221111111212121121222111112212211211122222122122212211111111111111111111111111", "positions_angstrom": [[3.256, 4.429, 15.249], [7.977, 2.748, 6.724], [0.426, 9.484, 7.306], [1.609, 9.861, 12.799], [2.584, 2.646, 5.597], [4.185, 0.449, 6.058], [9.515, 9.741, 5.12], [1.798, 5.839, 9.836], [2.039, 4.202, 7.623], [7.746, 1.691, 7.92], [7.962, 1.373, 12.504], [6.371, 1.012, 7.463], [2.802, 1.566, 9.23], [0.568, 9.525, 5.68], [5.241, 5.63, 14.096], [5.376, 5.328, 9.453], [2.272, 5.843, 11.406], [9.56, 9.828, 8.094], [4.306, 2.249, 9.037], [1.297, 8.131, 5.183], [8.595, 6.499, 9.764], [2.959, 0.235, 10.084], [8.597, 4.931, 5.483], [8.666, 8.017, 11.786], [7.165, 2.282, 9.348], [1.525, 2.785, 11.668], [0.085, 3.268, 6.095], [8.139, 7.24, 14.27], [7.695, 5.505, 12.417], [8.351, 9.051, 7.339], [9.152, 0.88, 7.924], [5.559, 10.349, 6.716], [5.571, 1.48, 11.174], [1.577, 6.953, 12.354], [2.138, 6.81, 7.358], [1.742, 2.535, 10.061], [9.683, 9.095, 9.545], [7.198, 8.938, 9.743], [10.498, 2.464, 12.307], [9.245, 4.48, 8.067], [2.243, 1.184, 7.749], [7.773, 6.522, 7.434], [7.692, 7.102, 12.707], [4.68, 7.681, 11.812], [9.147, 3.828, 6.558], [1.614, 5.299, 5.3], [6.313, 1.397, 12.642], [8.038, 7.598, 5.097], [1.598, 0.23, 5.347], [6.657, 4.666, 8.694], [1.607, 3.85, 6.105], [4.051, 5.562, 8.616], [10.165, 6.702, 6.463], [6.602, 9.758, 5.576], [5.633, 2.55, 9.944], [1.216, 6.734, 6.023], [9.814, 0.837, 14.355], [3.771, 8.538, 12.809], [5.702, 8.52, 9.306], [2.69, 1.112, 6.18], [4.06, 5.842, 15.166], [3.893, 6.287, 11.415], [8.547, 8.101, 10.17], [4.686, 8.798, 10.566], [9.273, 1.973, 13.293], [8.066, 5.465, 8.614], [5.314, 4.078, 10.54], [5.837, 6.891, 9.549], [8.619, 6.443, 6.061], [5.19, 9.317, 7.948], [2.451, 5.576, 8.371], [8.099, 9.102, 5.727], [6.001, 3.808, 21.78], [4.531, 7.308, 23.168], [3.235, 2.061, 23.543], [10.076, 5.439, 15.562], [5.678, 9.058, 23.593], [7.385, 4.834, 15.714], [8.747, 3.275, 14.217], [8.53, 3.809, 21.59], [7.864, 3.738, 17.846], [7.117, 5.558, 22.071], [1.866, 2.061, 22.068], [2.062, 2.084, 19.869], [10.148, 0.172, 17.714], [4.685, 1.162, 16.954], [1.868, 9.06, 22.065], [1.075, 5.751, 18.265], [0.429, 2.058, 23.594], [3.32, 0.301, 19.521], [7.525, 5.464, 19.858], [3.236, 9.063, 23.54], [3.234, 5.564, 23.542], [4.531, 0.308, 23.17], [9.005, 3.963, 19.568], [2.112, 0.278, 17.91], [3.52, 3.682, 19.581], [9.771, 8.853, 19.366], [6.989, 0.608, 15.267], [4.746, 6.141, 16.639], [4.85, 0.01, 15.25], [3.281, 7.31, 21.583], [1.934, 9.282, 19.972], [5.676, 5.557, 23.593], [7.569, 0.732, 17.765], [8.485, 5.561, 23.547], [7.357, 2.061, 19.927], [6.11, 2.211, 18.223], [0.751, 3.81, 21.781], [5.083, 8.82, 16.276], [0.752, 7.31, 21.78], [0.429, 9.06, 23.593], [9.782, 7.309, 23.173], [5.33, 4.245, 18.978], [9.881, 2.084, 19.43], [6.798, 4.476, 13.821], [9.523, 2.176, 16.48], [0.96, 9.07, 18.278], [4.53, 3.807, 23.171], [8.531, 0.31, 21.588], [10.026, 5.83, 19.5], [8.487, 2.061, 23.548], [8.532, 7.308, 21.589], [0.84, 1.963, 17.914], [2.212, 5.292, 19.808], [7.118, 2.06, 22.073], [8.758, 9.078, 16.187], [7.39, 9.154, 19.925], [5.398, 3.488, 16.663], [3.28, 0.31, 21.584], [6.003, 0.31, 21.781], [9.783, 0.308, 23.172], [0.752, 0.31, 21.777], [1.866, 5.561, 22.067], [6.396, 5.33, 17.643], [5.677, 2.058, 23.598], [7.119, 9.059, 22.07], [8.688, 0.282, 19.447], [6.005, 7.308, 21.78], [9.781, 3.809, 23.174], [8.486, 9.062, 23.546], [8.28, 7.384, 19.42], [3.278, 3.81, 21.586], [0.428, 5.56, 23.595], [4.602, 9.425, 18.944], [10.484, 4.057, 17.757], [5.994, 2.78, 13.39], [2.824, 9.784, 14.979], [3.592, 2.801, 16.135], [3.501, -0.038, 11.874], [2.644, 7.5, 18.004], [2.483, 1.764, 12.473], [1.77, 0.889, 14.276], [6.173, 7.587, 12.383], [2.619, 3.486, 17.775], [4.629, 1.877, 19.516], [0.32, 8.053, 14.734], [1.954, 8.257, 13.774], [5.433, 0.151, 13.22], [2.998, 6.985, 14.842], [8.236, 6.654, 17.371], [4.514, 7.961, 17.819], [3.742, 1.664, 14.643], [6.008, 7.11, 18.61], [9.365, 7.298, 15.774], [10.758, 7.383, 17.298], [9.067, 3.98, 16.156], [1.658, 2.066, 15.977], [8.615, 0.428, 16.075], [1.935, 4.346, 11.956]]}, "run_times": ["melt and quench of 2 cells with the learned potential PET-MAD, 64 runs (170 atoms): 2,195 to 5,505 s each on 4 vCPUs (AMD EPYC, Intel Xeon).", "r²SCAN relaxation, 126 runs (170 atoms): 146 to 971 s each on 16 vCPUs (AMD EPYC, Intel Xeon).", "HSE06 single point, 4 runs (170 atoms): 446 to 531 s each on 16 vCPUs (AMD EPYC)."]}